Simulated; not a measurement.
{"formula": "YScNi2Al", "space_group": "Imm2", "property": "Bader charges", "method": {"name": "r²SCAN, with Bader's analysis of the density", "program": "our DFT code", "known_error": "In our tests on over 100 crystals, our DFT code's and VASP's mean charges of an element differed by 0.01 e in the median, and by about 0.3 e at most, in perchlorates, where our DFT code's match a calculation with all the electrons."}, "notes": ["A Bader charge is not an oxidation state: in a salt it's usually smaller, and in an alloy it also counts how the atoms share the space.", "Our own script averages the atoms' charges, and gives any maximum of the density on a bond between two like atoms of a non-metal or metalloid to those atoms.", "Electrons between the atoms, as in an electride, count as an atom's unless the density has a maximum there."], "values": {"mean_charges_e": {"Y": 1.52, "Sc": 1.49, "Ni": -1.73, "Al": 0.45}, "mean_basin_volumes_Å3": {"Y": 15.5, "Sc": 12.2, "Ni": 21.8, "Al": 15.6}}, "structure": {"cell": {"a": 4.122, "b": 5.252, "c": 8.025}, "sites": [["Y", "2a", 0, 0, 0], ["Sc", "2a", 0, 0, 0.4063], ["Ni", "4d", 0, 0.2676, 0.703], ["Al", "2b", 0, 0.5, 0.2022]], "relaxed_in": "r²SCAN", "starting_structure": "a calculated one from the Open Quantum Materials Database"}, "ground_state": {"method": "r²SCAN", "program": "our DFT code", "energy_above_hull_meV_per_atom": 20, "magnetic_order": "none"}, "run_times": {"this_property": ["Our DFT code, r²SCAN single point with Bader charges (5 atoms, 1,152 k-points): 37 s on 4 vCPUs (Intel Xeon)."]}}